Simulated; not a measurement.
{"formula": "Ba2TiO4", "space_group": "I4/mmm", "property": "Seebeck coefficient against doping and temperature", "of": {"carriers": "holes"}, "method": {"name": "Boltzmann equation at a constant relaxation time, on HSE06's bands with spin–orbit coupling, as our own script fitted them to its levels and r²SCAN's", "program": "The DFT code and BoltzTraP2 26.3.1", "known_error": "In our only tests with gaps over 1 eV in r²SCAN, on three oxides and TiCoSb, whose gaps reach 2.2 eV, it fell short of all 14 measured coefficients, typically by a third."}, "notes": ["BoltzTraP2 interpolated the bands from 221 k-points that symmetry leaves distinct, and misses further points near the edges by about 1 meV.", "Each mass is that of one parabolic band with as many holes and the same conductivity or Seebeck coefficient.", "The values without an axis are for grains of all orientations side by side.", "While one sign of carrier conducts, the coefficient depends on how the relaxation time changes with energy, and not on its length. The second set of values has scattering in proportion to the density of states, which in doped crystals missed measurements by more, nearly always falling short, and sometimes had the wrong sign.", "Doping only moves the Fermi level in the static crystal's bands, which is crude at 10²¹ per cm³. Phonon drag and polarons are left out, and whether the crystal can be so doped or so heated isn't calculated.", "The remaining notes are on the crystal's structure and ground state.", "The gap in r²SCAN is typically 20 to 30% too narrow, by our tests."], "caution": "Some of these results are doubtful; see the notes after them.", "values": {"net_doping_per_cm3": [1e+18, 1e+19, 1e+20, 1e+21], "seebeck_coefficient_microvolt_per_K": {"300 K": [653, 455, 261, 100], "600 K": [746, 548, 351, 167], "900 K": [800, 602, 404, 213]}, "seebeck_coefficient_with_scattering_by_density_of_states_microvolt_per_K": {"300 K": [595, 398, 206, 53], "600 K": [683, 485, 289, 107], "900 K": [736, 538, 340, 149]}, "seebeck_coefficient_by_axis_microvolt_per_K": {"a": {"300 K": [650, 452, 258, 96], "600 K": [744, 546, 349, 166], "900 K": [806, 608, 411, 222]}, "c": {"300 K": [656, 458, 265, 104], "600 K": [749, 551, 354, 168], "900 K": [794, 596, 398, 204]}}, "conductivity_over_relaxation_time_1e18_per_ohm_m_s": {"300 K": [0.021, 0.21, 2.0, 18], "600 K": [0.017, 0.17, 1.7, 16], "900 K": [0.014, 0.14, 1.4, 13]}, "conductivity_over_relaxation_time_by_axis_1e18_per_ohm_m_s": {"a": {"300 K": [0.016, 0.16, 1.6, 14], "600 K": [0.013, 0.13, 1.3, 11], "900 K": [0.01, 0.1, 1.0, 9.4]}, "c": {"300 K": [0.03, 0.3, 3.0, 28], "600 K": [0.026, 0.26, 2.6, 24], "900 K": [0.021, 0.21, 2.0, 19]}}, "fermi_level_below_the_valence_band_top_eV": {"300 K": [-0.13, -0.07, -0.01, 0.09], "600 K": [-0.32, -0.21, -0.08, 0.06], "900 K": [-0.55, -0.37, -0.19, 0.01]}, "conductivity_mass_in_electron_masses": {"300 K": [1.4, 1.4, 1.4, 1.5], "600 K": [1.6, 1.6, 1.6, 1.8], "900 K": [2.0, 2.0, 2.1, 2.2]}, "seebeck_mass_in_electron_masses": {"300 K": [3.4, 3.4, 3.5, 3.6], "600 K": [3.5, 3.5, 3.6, 3.6], "900 K": [3.6, 3.6, 3.6, 3.6]}, "highest_power_factor_over_relaxation_time_1e10_W_per_m_K2_s": {"300 K": 19, "600 K": 44, "900 K": 57}, "doping_at_that_power_factor_per_cm3": {"300 K": 5e+20, "600 K": 1e+21, "900 K": 1e+21}, "seebeck_coefficient_at_that_power_factor_microvolt_per_K": {"300 K": 138, "600 K": 167, "900 K": 213}, "gap_of_these_bands_eV": 3.28}, "structure": {"cell": {"a": 4.006, "c": 13.346}, "sites": [["Ba", "4e", 0, 0, 0.3554], ["Ti", "2a", 0, 0, 0], ["O", "4c", 0, 0.5, 0], ["O", "4e", 0, 0, 0.1478]], "relaxed_in": "r²SCAN", "starting_structure": "a calculated one from the Alexandria database"}, "ground_state": {"method": "r²SCAN", "program": "dft", "energy_above_hull_meV_per_atom": 15, "magnetic_order": "none"}, "notes_on_the_results": {"notes": ["The bands are r²SCAN's, corrected by a fit to HSE06's own levels at 53 k-points. Near the edges the fit misses a point that is left out of it by about 3 meV, on average.", "The bands have a gap of 3.28 eV, against a gap of 2.20 eV in r²SCAN with spin–orbit coupling.", "Within 0.3 eV of their top, the valence bands have maxima at a point near k = (0.28, 0, 0.01) (4 valleys), at the zone-boundary point k = (0, 0, 1) (one valley, 0.12 eV lower), at the zone-boundary point k = (0.5, 0.5, 0) (2 valleys, 0.21 eV lower), at the zone-boundary point k = (0, 0, 1) (one valley, 0.24 eV lower) and further off at other points. Here k is in the reciprocal axes of the conventional cell. Valleys with a barrier of under 15 meV between them count as one.", "The highest power factor is sought among the dopings of 10¹⁷ to 10²¹ per cm³ that give the coefficient the carriers' own sign, and leave the Fermi level within 0.5 eV of the gap. At 600 and 900 K it is still rising at one of those limits.", "The remaining notes are on the crystal's structure and ground state.", "The crystal lies 15 meV per atom above another structure of this formula, a measured one (COD 2107242) in space group P2_1/c."]}, "run_times": {"this_property": ["r²SCAN+SOC single point with band energies, 3 runs (7 atoms, 100 k-points): from 8 s (bands at 48 k-points) to 15 s (bands at 68 k-points) on 16 vCPUs (Intel Xeon), summing to 37 s.", "r²SCAN+SOC single point with band energies (7 atoms, 100 k-points, bands at 12 k-points): 15 s on 4 vCPUs (Intel Xeon).", "Gaussian-process model of a hybrid's correction to the bands, 3 runs: 2 s each on 4 vCPUs (AMD EPYC), summing to 6 s.", "HSE06+SOC single point with band energies, 2 runs (7 atoms, 75 k-points, light settings): 57 s (bands at 23 k-points) and 60 s (bands at 18 k-points) on 16 vCPUs (Intel Xeon).", "BoltzTraP2, band interpolation and Boltzmann transport (7 atoms, 9 bands, 221 irreducible k-points): 5 s on 4 vCPUs (AMD EPYC).", "BoltzTraP2, band interpolation and search for valleys (7 atoms, 9 bands, 221 irreducible k-points): 3 s on 4 vCPUs (AMD EPYC).", "Together these used 43 vCPU-minutes."]}}